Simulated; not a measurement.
{"formula": "Zr5CN4", "space_group": "R-3m", "property": "optical response and colour of a metal", "method": {"name": "r²SCAN", "program": "dft", "known_error": "In our tests on 21 metals, its reflectance near 633 nm missed the measured one by 4 percentage points in the median, but by 19 to 28 in copper, TiN and AuAl₂, and in an earlier test by 38 in VN."}, "notes": ["The spectrum is that of independent particles, without local fields or spin–orbit coupling. The free electrons' damping isn't calculated, but taken as 0.1 eV. The transitions between bands are smeared by 0.1 eV, and their lifetimes, which would smooth peaks and dips, are left out.", "A reflectance is a flat surface's at normal incidence, and the colour is that of its mirror reflection in daylight. They and ε are means over polarisations. The film is free-standing and has that mean ε, and the sunlight is AM1.5G. The sphere is far smaller than the wavelength, and a value for a range is a mean over photon energy. The dip is the lowest clear local minimum from 390 to 750 nm, and its place is only rough.", "The lowest plasmon is taken as the first energy at which ε₁ rises through zero with an ε₂ under 2, or under 5 if that zero is sharp. The strongest peak of energy loss can lie far higher. Over 8 eV ε₁ often grazes zero, so the plasmon can be many eV wide, and another zero could have counted. Its energy hasn't been tested against measurement.", "The remaining notes are on the crystal's structure and ground state.", "Another structure of this formula, one from Alexandria in space group I4/m, lies 13 meV per atom below the crystal."], "structure": {"cell": {"a": 3.266, "c": 39.857}, "sites": [["Zr", "3a", 0, 0, 0], ["Zr", "6c", 0, 0, 0.1998], ["Zr", "6c", 0, 0, 0.3992], ["C", "3b", 0, 0, 0.5], ["N", "6c", 0, 0, 0.0984], ["N", "6c", 0, 0, 0.2999]], "relaxed_in": "r²SCAN", "starting_structure": "a calculated one, made by putting other elements into a structure from the Materials Project or the Crystallography Open Database and relaxing it with the learned potential PET-OMat"}, "values": {"unscreened_plasma_energy_of_free_electrons_eV": 7.13, "least_unscreened_plasma_energy_over_polarisations_eV": 6.56, "polarisation_of_plasmon_and_onset": "across c", "lowest_plasmon_eV": 15.18, "interband_onset_eV": null, "reflectance_percent": {"450 nm": 24, "550 nm": 74, "633 nm": 91, "650 nm": 91}, "permittivity_at_633_nm": {"ε1": -9.2, "ε2": 1.6}, "dip_in_reflectance": {"wavelength_nm": 400, "reflectance_percent": 11}, "interband_ε2": {"0.5 eV": 50, "0.75 eV": 11, "1 eV": 4.3, "1.25 eV": 2.2, "1.5 eV": 1.3, "2 eV": 0.89, "3 eV": 1.9, "5 eV": 6.9}, "plasmonic_quality_−ε1/ε2_at_633_nm": 5.8, "colour_CIELAB": {"L*": 89, "a*": -1, "b*": 49, "C*": 49}, "sunlight_absorbed_by_an_opaque_piece_percent": 22, "daylight_through_a_10_nm_film_percent": 75, "width_of_hyperbolic_range_eV": 0.0, "absorption_of_a_small_sphere_in_water_um2_per_um3": {"400 to 700 nm": 50, "700 to 1350 nm": 1.1}, "mean_interband_ε2_from_800_to_2500_nm": 9.4}, "ground_state": {"method": "r²SCAN", "program": "dft", "energy_above_hull_meV_per_atom": 16, "magnetic_order": "none"}, "notes_on_the_results": {"notes": ["The free electrons' plasma energy is 7.13 eV (7.4 across c and 6.6 along c). The plasmon is given for light polarised across c, where the crystal conducts best. That polarisation's ε₁ first rises through zero at 2.82 eV, but with an ε₂ of 2.3 that is too damped to count as a plasmon. With such a loss a zero counts only if its width is under a fifth of its energy, and this one's width is 0.80 eV. The lowest zero that is sharp, or has little loss, is the plasmon at 15.18 eV. By axis, the lowest plasmons are: none under 8 eV (a zero at 2.82 eV is too damped) across c and 2.78 eV along c.", "For light polarised across c, the ε₂ of the transitions between bands is already over 1 at 0.3 eV, the lowest energy that is looked at, so no onset is given. But it falls under 1 higher up. Counting only energies below 5 eV, it stays there longest from 1.43 eV, and that stretch ends at 2.20 eV. A clear window, in which it stays under 1 just above the plasmon, is looked for only where the plasmon lies under 5 eV.", "At 633 nm, depending on the polarisation, it reflects 92% across c and 88% along c, a contrast of 3 points by the unrounded values.", "Between 0.5 and 5 eV, a small sphere of it in water absorbs with its most prominent peak at 2.30 eV, where its cross-section for each volume is 121 μm² per μm³ and ε is −3.5 + 1.9i for the polarisation that absorbs most. The sphere's plasmon needs ε₁ near −3.5 and a small ε₂."]}, "run_times": {"this_property": ["r²SCAN single point with independent-particle optics (10 atoms, 675 k-points, 65 empty bands): 17 min on 4 vCPUs (AMD EPYC)."]}}